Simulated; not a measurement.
{"formula": "CaPd3Sn2", "space_group": "C2/m", "property": "plasma frequency and Fermi velocity", "method": {"name": "r²SCAN", "program": "The DFT code and BoltzTraP2 26.3.1", "known_error": "In our tests on 28 metals, its plasma frequencies missed the measured ones by 13% in the median and were mostly too high, most of all in the magnets Fe and FeSn, at 1.7 and 2.6 times the measured."}, "notes": ["BoltzTraP2 interpolated the bands from 1231 irreducible k-points. The sums over the Fermi surface are at 300 K, without spin–orbit coupling. The plasma frequency is Drude's, unscreened. All electrons are taken to have one mean free path λ, which isn't calculated. Correlations that make electrons heavier are left out."], "caution": "The crystal's structure or ground state is in some doubt; see the notes after the results.", "values": {"plasma_frequency_eV": 3.26, "rms_fermi_velocity_1e5_m_per_s": 4.22, "resistivity_times_mean_free_path_1e-16_ohm_m2": 21.1, "lowest_plasma_frequency_eV": 2.46, "highest_plasma_frequency_eV": 3.78, "resistivity_times_mean_free_path_along_best_axis_1e-16_ohm_m2": 15.7, "resistivity_times_mean_free_path_along_worst_axis_1e-16_ohm_m2": 32.9}, "structure": {"cell": {"a": 17.726, "b": 4.237, "c": 10.22, "beta": 106.05}, "sites": [["Ca", "2a", 0, 0, 0], ["Ca", "4i", 0.1666, 0, 0.7122], ["Pd", "2d", 0, 0.5, 0.5], ["Pd", "4i", 0.0426, 0, 0.3279], ["Pd", "4i", 0.2144, 0, 0.3971], ["Pd", "4i", 0.3178, 0, 0.0367], ["Pd", "4i", 0.3897, 0, 0.8113], ["Sn", "4i", 0.191, 0, 0.1282], ["Sn", "4i", 0.3615, 0, 0.5426], ["Sn", "4i", 0.457, 0, 0.2202]], "relaxed_in": "r²SCAN", "starting_structure": "a calculated one from the Alexandria database"}, "ground_state": {"method": "r²SCAN", "program": "dft", "energy_above_hull_meV_per_atom": 36, "magnetic_order": "none"}, "notes_on_the_results": {"notes": ["The plasma frequency is 3.78 eV along b, 3.38 at 3° from a and 2.46 at 3° from the normal to the ab plane, with a root mean square of 3.26. On their own k-mesh, these sums have 0.47 states per eV and atom at the Fermi level.", "The resistivity times λ is 15.7 × 10⁻¹⁶ Ω m² along b, 20.7 along a and 32.9 normal to the ab plane, with a harmonic mean of 21.1.", "The remaining notes are on the crystal's structure and ground state.", "The crystal lies 36 meV per atom above another structure of this formula, one built by analogy with a form of CePd₃Sn₂, in space group Pnma."]}, "run_times": {"this_property": ["r²SCAN single point with band energies, 8 runs (18 atoms, 144 k-points): from 54 s (bands at 69 k-points) to 2.2 min (bands at 320 k-points) on 16 vCPUs (Intel Xeon), summing to 13 min.", "BoltzTraP2, band interpolation and Boltzmann transport, 4 runs (18 atoms, 9 bands): from 2 s (69 irreducible k-points) to 7 s (1,231 irreducible k-points) on 4 vCPUs (AMD EPYC), summing to 17 s.", "Together these used 3.5 vCPU-hours."]}}